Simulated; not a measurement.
{"formula": "C2H9BKN", "space_group": "P2_1/c", "property": "point defect", "of": {"defect": "B vacancy"}, "method": {"name": "DD-RSH-CAM supercell at one k-point, with the atoms held where r²SCAN+rVV10 left them after a search in PBEsol, and corrected for its size", "program": "VASP 6.6.1, with our DFT code for the band gap and the permittivities, and pydefect 0.10.1 for the correction"}, "notes": ["Charges from +3 to −1 were calculated, in a supercell of 112 atoms whose images lie 10.7 Å apart. There, at one mean-value k-point, away from Γ, VASP relaxed 14 defect structures with PBEsol, and then, with r²SCAN+rVV10, the best at each charge that the defect held. A relaxation stops, often at its first step in the second functional, once it is predicted to gain under 4 meV more in the first or 8 meV in the second, and that gain is counted. One that runs out of steps may have up to 50 meV left. The size correction (after Kumagai and Oba) uses a static permittivity of 3.4 to 3.7 by axis.", "Only the nearest neighbours are listed, so longer bonds may be left out.", "The remaining notes are on the crystal's structure and ground state.", "The gap in r²SCAN+rVV10 is typically 20 to 30% too narrow, by our tests."], "caution": "Some of these results are doubtful; see the notes after them.", "structure": {"cell": {"a": 10.645, "b": 5.347, "c": 9.373, "beta": 95.32}, "sites": [["K", "4e", 0.1387, 0.0264, 0.1841], ["B", "4e", 0.1524, 0.4984, 0.3454], ["C", "4e", 0.3493, 0.1884, 0.9624], ["C", "4e", 0.3632, 0.5868, 0.2664], ["N", "4e", 0.2856, 0.0976, 0.8294], ["H", "4e", 0.092, 0.1617, 0.905], ["H", "4e", 0.0971, 0.5396, 0.2257], ["H", "4e", 0.1509, 0.6958, 0.4172], ["H", "4e", 0.2925, 0.1671, 0.5081], ["H", "4e", 0.3201, 0.6427, 0.1606], ["H", "4e", 0.3679, 0.039, 0.0438], ["H", "4e", 0.377, 0.7578, 0.3333], ["H", "4e", 0.4413, 0.2296, 0.4459], ["H", "4e", 0.4572, 0.5125, 0.2519]], "relaxed_in": "r²SCAN+rVV10", "starting_structure": "a measured one from the Crystallography Open Database"}, "values": {"host_band_gap_eV": 7.51, "stable_charges": [1, 0, -1], "transition_levels": [{"charges": "+1/0", "above_valence_band_eV": 4.77, "below_conduction_band_eV": 2.75}, {"charges": "0/-1", "above_valence_band_eV": 5.79, "below_conduction_band_eV": 1.72}]}, "ground_state": {"method": "r²SCAN+rVV10", "program": "our DFT code", "energy_above_hull_meV_per_atom": 138, "magnetic_order": "none"}, "notes_on_the_results": {"notes": ["VASP then ran DD-RSH-CAM on three of the defect's structures and on the perfect cell, with the atoms held. Those are the states that were stable in r²SCAN or might become so, and the hybrid hasn't tested any other charge. The valence-band top is the perfect cell's highest level, moved by r²SCAN's step from its k-point to the true top, and the gap of 7.5 eV is DD-RSH-CAM's by our DFT code. DD-RSH-CAM's share of exact exchange falls from 100% at short range to 42% at long range, which is the inverse of the crystal's electronic permittivity, and is half way between at 0.4 Å.", "As the Fermi level rises through the gap, the defect's charge goes from +1 to 0, then −1. (+1/0) lies 4.77 eV above the valence-band top and 2.75 eV below the conduction-band bottom. (0/−1) lies 5.79 eV above the valence-band top and 1.72 eV below the conduction-band bottom.", "Counting from the valence-band top, the study from r²SCAN+rVV10's energies, in HSE06's gap of 5.0 eV, has (+1/0) at 2.87 eV; (0/−1) at 3.84 eV. That puts (+1/0) 2.15 eV and (0/−1) 1.18 eV below HSE06's conduction-band bottom.", "At a charge of +1, one H atom nearby moves 2.4 Å, into the empty site, and then has 1 H at 0.76 Å, while one other H atom moves 1.2 Å away from the site, and 4 atoms have between them formed 1 H–H bond of 0.76 Å and 1 H–N bond of 1.02 Å. At a charge of 0, with one unpaired electron and 72% of the atoms' spin on three K and one N, one H atom nearby moves 2.5 Å, into the empty site, and then has 1 H at 0.79 Å, while 2 other H atoms move 1.5 to 1.7 Å, and 4 atoms have between them formed 1 H–H bond of 0.79 Å and 1 H–N bond of 1.04 Å. At a charge of −1, one H atom nearby moves 2.2 Å, into the empty site, and then has 1 H at 0.77 Å.", "At a charge of 0, DD-RSH-CAM leaves a force of 1.0 eV/Å, net of any in the perfect cell, on an atom, so that state might gain up to some tenths of an eV by relaxing.", "The remaining notes are on the crystal's structure and ground state.", "Its volume ends 7% smaller than in the measured structure from which it began. The calculation leaves out thermal and zero-point expansion."], "on_the_method": {"known_error": "This sort of defect wasn't checked systematically, but donors' levels deeper than 0.1 eV were 0.4 eV from measured ones on average, and anion vacancies' 0.2 eV."}}, "run_times": {"this_property": ["Our DFT code, r²SCAN DFPT permittivity and Born charges with their ground state (56 atoms, 24 k-points, further k-points of its own for the field's response): 34 s on 16 vCPUs (Intel Xeon).", "Our DFT code, RPA@r²SCAN dielectric matrix at one q-point with its ground state (56 atoms, 2 k-points, 2,216 empty bands, 100 eV screening cutoff): 2.5 min on 16 vCPUs (Intel Xeon).", "Our DFT code, DD-RSH-CAM single point (56 atoms, 12 k-points): 60 s on 16 vCPUs (AMD EPYC).", "Our DFT code, r²SCAN single point, 2 runs (56 atoms): 7 s (24 k-points) and 13 s (80 k-points) on 16 vCPUs (AMD EPYC).", "Our DFT code, r²SCAN single point with band energies, 2 runs (56 atoms, 24 k-points): 8 s (bands at 10 k-points) and 13 s (bands at 55 k-points) on 16 vCPUs (AMD EPYC).", "Our DFT code, HSE06 single point (56 atoms, 12 k-points): 68 s on 16 vCPUs (AMD EPYC).", "Our DFT code, r²SCAN single point with band energies (56 atoms, 48 k-points, bands at 4 k-points): 26 s on 16 vCPUs (Intel Xeon).", "Our DFT code, r²SCAN DFPT Γ-point phonons, permittivity and Born charges with their ground state (56 atoms, 24 k-points, further k-points of its own for the field's response): 1.8 min on 16 vCPUs (Intel Xeon).", "pydefect, finite-size charge corrections, 15 runs: 2 to 3 s each on 4 vCPUs, summing to 32 s.", "Its runs, timed or not, include those on the perfect crystal, and the semilocal search for the defect's structures."]}}